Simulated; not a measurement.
{"formula": "Eu3GaO6", "space_group": "Cmc2_1", "property": "refractive index and optical absorption", "method": {"name": "r²SCAN by independent particles, moved to HSE06's gap, without excitons, local fields, phonons or spin–orbit coupling", "program": "dft", "known_error": "We have no test on magnets, and in our tests on 54 other crystals with direct gaps over 1.2 eV, it missed the refractive index measured below the gap by 3% on average."}, "notes": ["Spin–orbit coupling, which is left out, splits a partly filled f shell, and may change the gap and this spectrum markedly.", "The onsets share the error of HSE06's gap. We have no test on trivalent europium, whose empty 4f level may set the gap, and in our tests on three chalcogenides of divalent europium, whose gaps start from 4f levels, HSE06 was 1 to 1.5 eV narrower than the measured gap.", "Coordinates of k are in the reciprocal axes of the conventional cell.", "The remaining notes are on the crystal's structure and ground state.", "r²SCAN puts Eu's filled 4f levels too high, which narrows the gap of a compound of divalent Eu or closes it, and its volume can be 5% too small. It also binds trivalent Eu too weakly, by about 0.6 eV for each Eu atom beyond its usual error, in our test against measurement.", "Beside the open 4f shell of trivalent Ce, Eu or Yb, the gap in r²SCAN usually opens at the 4f levels, and was 4 to 8 times too narrow in our tests on five oxides.", "r²SCAN can choose the wrong magnetic order, or give one to a crystal that really has none."], "caution": "Some of these results are doubtful; see the notes after them.", "structure": {"cell": {"a": 9.028, "b": 11.371, "c": 5.489}, "sites": [["Eu", "4a", 0, 0.1053, 0], ["Eu", "8b", 0.1928, 0.3939, 0.0399], ["Ga", "4a", 0, 0.308, 0.5778], ["O", "4a", 0, 0.2859, 0.247], ["O", "4a", 0, 0.4581, 0.7134], ["O", "8b", 0.1542, 0.237, 0.7517], ["O", "8b", 0.1597, 0.0156, 0.2725]], "relaxed_in": "r²SCAN", "starting_structure": "a measured one from the Crystallography Open Database"}, "values": {"refractive_index_at_long_wavelengths": 2.02, "electronic_permittivity": 4.1, "refractive_index_at_589_nm": 2.11, "refractive_index_at_589_nm_by_polarisation": {"along a": 2.13, "along b": 2.07, "along c": 2.14}, "birefringence_at_long_wavelengths": 0.054, "birefringence_at_589_nm": 0.069, "abbe_number": 12, "onset_of_direct_absorption_at_1_per_μm_eV": 3.27, "onset_above_band_gap_eV": 0.06, "onset_of_direct_absorption_at_10_per_μm_eV": 3.32, "direct_absorption_at_589_nm_per_μm": 0, "efficiency_of_an_ideal_solar_cell_0.5_μm_thick_by_direct_absorption_percent": 2.4}, "ground_state": {"method": "r²SCAN", "program": "dft", "energy_above_hull_meV_per_atom": 0, "magnetic_order": "ferromagnetic"}, "notes_on_the_results": {"notes": ["Every transition is moved up by 2.83 eV, which makes the least direct gap 3.22 eV, as in HSE06. That is also its band gap, to within 0.02 eV.", "The transition across r²SCAN's least direct gap, at the zone-boundary point k = (0, 1, 0), is forbidden or nearly so: its Kane energy 2|p|²/m is under 0.01 eV. No transition at that point up to 3.0 eV higher has a mean Kane energy of 1 eV. But absorption is strong just above that gap, so the transition across the least direct gap doesn't describe the edge.", "The polarisations' onsets lie close together: their spread, from where one reaches 1 per μm to where all do, is 0.01 eV.", "Up to 10 eV, the mean ε₂, smoothed, has peaks of 4.0 at 3.5 eV and 1.2 at 5.3 eV.", "The shift exceeds the gap that it corrects, so the strength of the absorption near the edge is uncertain. Where that absorption is strong, the index is uncertain too, even at long wavelengths. In a magnet one shift for all transitions is crude, and those within an ion's own shell, which colour many such crystals, are missing. r²SCAN misplaces the f levels of Eu, so the transitions from or to them are unreliable.", "The remaining notes are on the crystal's structure and ground state.", "Its Eu has a moment of about 6 μB, which marks it as trivalent, or nearly so. The real trivalent ion has no moment in its ground state, since its orbital moment, which is left out here, cancels its spin. r²SCAN also puts its one empty majority-spin 4f level at or just above the Fermi level, which closes any real gap or makes it far too narrow."]}, "run_times": {"this_property": ["HSE06 single point with band energies (20 atoms, 36 k-points, bands at 7 k-points, spin-polarised): 2.7 min on 16 vCPUs (AMD EPYC).", "r²SCAN single point with independent-particle optics, 2 runs (20 atoms, 128 k-points, spin-polarised): 2.6 min (1 k-point for the optics, 96 empty bands) and 15 min (133 empty bands) on 16 vCPUs (AMD EPYC).", "Together these used 5.4 vCPU-hours."]}}